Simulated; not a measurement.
{"formula": "La2NiO4", "space_group": "I4/mmm", "property": "infrared spectrum", "method": {"name": "PBEsol+U (U = 6.2 eV on Ni), from the harmonic vibrations at Γ and the Born charges", "program": "dft", "known_error": "In our tests of r²SCAN on 200 measured infrared and Raman lines of 41 crystals, half of the frequencies were within 1.6% and nine in ten within 7%, soft ones worst, but no intensity was compared with a measurement; none of those tests was in PBEsol+U."}, "notes": ["By symmetry, the optical modes are 2A1g + 2Eg, seen in Raman spectra alone; 3A2u + 4Eu, seen in infrared spectra alone; and B2u, seen in neither.", "The magnetic order has less symmetry than the atoms, and the modes are averaged over its domains, so any splitting that it causes is left out.", "The lines are at their harmonic, transverse frequencies. Stability away from Γ wasn't calculated. Only some are described one by one, mostly the strongest. Intensities are areas, averaged over directions and for a mole of the formula as it's written. A relative one has the largest as 100, and is null where symmetry forbids the line. Brackets give the direction of the field that is absorbed. Only the main shares of the kinetic energy are given. A line with no motion named may still stretch bonds.", "The remaining notes are on the crystal's structure and ground state.", "A measured crystal that otherwise matches it is reported with a distortion to a lower symmetry, which the calculated one lacks.", "A real form can lie above another if it is made at high pressure or temperature. DFT can also misrank two forms, as r²SCAN puts rutile above anatase, and hcp Co above bcc.", "In our tests on oxides of divalent Mn or Ni, the gap in r²SCAN with a U was mostly too narrow, by up to 1.8 eV.", "r²SCAN+U can choose the wrong magnetic order, or give one to a crystal that really has none."], "caution": "The crystal's structure or ground state is in some doubt; see the notes after the results.", "values": {"infrared_active_lines": 7, "strongest_line_cm-1": 250, "its_intensity_km_per_mol": 2252, "total_intensity_km_per_mol": 5787, "highest_polar_longitudinal_frequency_cm-1": 710, "lines": [{"frequency_cm-1": 62, "symmetry": "Eg", "relative_intensity": null, "raman_active": true, "kinetic_energy": "La 91%"}, {"frequency_cm-1": 88, "symmetry": "Eu (⊥ c)", "relative_intensity": 67, "raman_active": false, "kinetic_energy": "O 70%, La 21%"}, {"frequency_cm-1": 250, "symmetry": "A2u (∥ c)", "relative_intensity": 100, "raman_active": false, "kinetic_energy": "O 84%"}, {"frequency_cm-1": 328, "symmetry": "Eu (⊥ c)", "relative_intensity": 54, "raman_active": false, "kinetic_energy": "O 83%, Ni 16%"}, {"frequency_cm-1": 498, "symmetry": "A2u (∥ c)", "relative_intensity": 11, "raman_active": false, "kinetic_energy": "O 99%"}, {"frequency_cm-1": 680, "symmetry": "Eu (⊥ c)", "relative_intensity": 24, "raman_active": false, "kinetic_energy": "O 84%, Ni 16%", "motion": "stretches Ni–O"}], "all_absorbing_lines_cm-1": [88, 153, 207, 250, 328, 498, 680], "their_relative_intensities": [67, 0, 0, 100, 54, 11, 24]}, "structure": {"cell": {"a": 3.887, "c": 12.509}, "sites": [["La", "4e", 0, 0, 0.3637], ["Ni", "2a", 0, 0, 0], ["O", "4c", 0, 0.5, 0], ["O", "4e", 0, 0, 0.1776]], "relaxed_in": "r²SCAN+U (U = 2.4 eV on Ni)", "starting_structure": "a calculated one from the Materials Project"}, "ground_state": {"method": "r²SCAN+U", "program": "dft", "energy_above_hull_meV_per_atom": 16, "magnetic_order": "antiferromagnetic"}, "notes_on_the_results": {"notes": ["Perturbation theory here doesn't take r²SCAN+U with spin, so the crystal was relaxed again in PBEsol+U, with a U of 6.2 eV on Ni. These results are for that crystal, and the structure that is given is the one from which it began. The new cell is 1.9% smaller, and its gap on the k-mesh is 1.70 eV.", "The Born charges, as means over directions and each element's atoms, are 4.21 for La, 1.78 for Ni and −2.55 for O.", "The remaining notes are on the crystal's structure and ground state.", "Another structure of this formula, a measured one (COD 1006044) in space group Cmce, lies 6 meV per atom below the crystal."]}, "run_times": {"this_property": ["PBEsol+U single point, 2 runs (14 atoms, spin-polarised): 12 s (75 k-points) and 16 s (200 k-points) on 4 vCPUs (AMD EPYC).", "PBEsol+U relaxation (14 atoms, 75 k-points, spin-polarised, 6 steps): 17 s on 16 vCPUs (AMD EPYC).", "PBEsol+U single point with band energies (14 atoms, 200 k-points, bands at 63 k-points, spin-polarised): 11 s on 16 vCPUs (AMD EPYC).", "PBEsol+U single point with band energies (14 atoms, 200 k-points, bands at 8 k-points, spin-polarised): 20 s on 4 vCPUs (AMD EPYC).", "PBEsol+U DFPT Γ-point phonons, permittivity and Born charges with their ground state (14 atoms, 96 k-points, spin-polarised): 4.5 min on 16 vCPUs (AMD EPYC).", "Together these used 83 vCPU-minutes."]}}